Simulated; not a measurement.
{"step": "Ge–H + H on an anion → bare Ge + H₂, in a cell of charge +1", "site": "a dangling bond on Ge, backed by three Si", "place": "0.5 Å into the Si₀.₇₅Ge₀.₂₅ from interface 2, relaxed Si₀.₇₅Ge₀.₂₅(001) under SiO₂", "stack": "SiO₂ on relaxed Si₀.₇₅Ge₀.₂₅(001)", "series": ["H that takes the H off one passivated site (at H109, a dangling bond on Ge, backed by three Si) in a stack of SiO₂ on relaxed Si₀.₇₅Ge₀.₂₅(001), by that H", "the step X–H + H on an anion → bare X + H₂, in a cell of charge +1 (X is the site's own atom), at the dangling bonds in a stack of SiO₂ on relaxed Si₀.₇₅Ge₀.₂₅(001)", "X–H + H on an anion → bare X + H₂, in a cell of charge +1 (X is the site's own atom), at the dangling bond that H109 leaves in a stack of SiO₂ on relaxed Si₀.₇₅Ge₀.₂₅(001), and in stacks of the same bonding, by the channel's share of Ge"], "model": "The clean cell has 212 atoms and is 11.0 × 11.0 Å in the plane. It repeats 18 Å of Si₀.₇₅Ge₀.₂₅ and 12 Å of amorphous SiO₂, with no vacuum. In the plane the Si₀.₇₅Ge₀.₂₅ has r²SCAN's lattice constant (a = 5.495 Å). The alloy is ordered, but its atoms that bond to the film's anions are all Si, and those that bear H are Ge. Its band edges are those of a 16-atom cell of another order, which in r²SCAN lay within 0.06 eV (about 10% of the gap) of the mean of six random 64-atom ones. The film is one small, fully bonded network of about 2.3 g/cm³, which stands in for the glass. The channel's atoms with one, two and three bonds to O number 5, 2 and 1 at interface 1, and 4, 3 and 2 at interface 2. The cell has the bonds of a model of SiO₂ on relaxed Si₀.₅Ge₀.₅(001). That is one of 48 networks that were annealed by switching bonds under a model of springs, with four H atoms on chosen sorts of site. The learned potential PET-MAD relaxed the lowest, and r²SCAN chose among eight for a low energy, a clean gap, a small field in the channel and a usual density. The cell was aged until 47 anneals and pushes with PET-MAD proposed nothing that r²SCAN put 0.01 eV lower. r²SCAN then relaxed its atoms and its period. A real interface has many local structures, and this is only one. The alloy's order has two planes of pure Si and two of half Ge in turn, which a trend with depth will follow.", "method": "Plane-wave PAW DFT in our DFT code, with waves that fade out about a cutoff of 510 eV and end at 561, the one k-point (¼, ¼, ¼) and 0.01 eV of Gaussian smearing. A model of springs sketched routes for this step, with its possible partners and the sides from which they meet. A learned potential followed those, and proposed 4 routes. The meta-GGA r²SCAN took a single point at each one's top, and relaxed the ends of each, with all atoms free in a fixed lattice. It ran a climbing-image nudged elastic band of five inner images on 3 of them, and the one with about the lowest top is given, with a preference for the named bonds and for low ends. The screened hybrid HSE06 then relaxed that route's ends and band again. The values in the double range-separated hybrid HISS are single points on HSE06's structures. A charge's periodic images are removed by this study's own solution of Komsa and Pasquarello's model for layered dielectrics. A band edge is the bulk's in the same functional, lined up by the potential in its layer. Every functional's start, top and end were solved with a search for lower electronic states. This is one step at one site of one model, and another mechanism can be lower. The energies have no vibrations, tunnelling or temperature.", "known_errors": "Against 10 measured activation energies of H₂'s reaction with dangling bonds and of the H's loss, with zero-point terms, HSE06 was 0.35 eV off on average (16% of their size). That missed our marks, but beat predicting no change between like cases. The others' mean misses were: HISS 0.36 eV (17%), r²SCAN 0.39 eV (18%). At the Si and Ge of a channel, its barriers counted from H₂ in the gas were on average 0.33 eV too low (21%), and its energies to free an H atom 0.48 eV too high (18%). Some of the measured barriers count from H₂ dissolved in the oxide, which could move that first error by 0.1 eV (6%) either way. Those are all in Si, SiGe, SiC or SiO₂, and no other material's, passivant's or step's energy was checked. In 162 cases drawn at random, a wider search from another seed found a top over 0.1 eV lower in r²SCAN for 11, by up to 1.05 eV (65% of its barrier). In 124 cases, VASP's r²SCAN barrier on the same structures differed by 0.01 eV on average (0.9%). A site alone was relaxed once from the clean stack's structure, with no search for lower forms. ", "notes": ["In HSE06 and r²SCAN an atom over 5 Å away moves by over 0.4 Å between the ends, so the energies may include a change in the stack itself."], "conventions": "The reaction energy is the end's less the start's. Each is this route's own local minimum, with the reactants or the products side by side, and their lowest form can lie well under it. Atoms keep their numbers in the clean stack, but for added ones and the site's own H, which follow those, and z runs across the layers. Each near atom is given in one periodic image, so a bond may cross the cell's edge. An IAO charge is an atom's charge in our DFT code's intrinsic atomic orbitals. This thin cell's gap is wider than the bulk's, so it can hold a carrier on atoms that it would leave in a thick layer.", "bonds_in_HSE06": {"broken": ["Ge3–H213", "O110–H214"], "formed": ["H213–H214"]}, "barrier_eV": {"HSE06": 0.65, "HISS": 0.76, "r²SCAN": 0.52}, "reverse_barrier_eV": {"HSE06": 0.28, "HISS": 0.36, "r²SCAN": 0.23}, "reaction_energy_eV": {"HSE06": 0.38, "HISS": 0.41, "r²SCAN": 0.3}, "eV over the neutral dangling bond alone, H₂ in the gas and a hole at the valence edge of Si₀.₇₅Ge₀.₂₅": {"start": {"HSE06": -0.07, "HISS": -0.28, "r²SCAN": 0.27}, "top": {"HSE06": 0.58, "HISS": 0.48, "r²SCAN": 0.79}, "end": {"HSE06": 0.3, "HISS": 0.12, "r²SCAN": 0.57}}, "agreement_of_the_functionals": {"spread_of_the_barrier": "0.24 eV, or 37% of HSE06's barrier", "all_give_the_reaction_energy_one_sign": true}, "paths": {"HSE06": {"distance_along_it_angstrom": [0.0, 0.72, 1.46, 2.1, 2.73, 3.19, 3.84], "uncorrected_energy_eV": [0.0, 0.01, 0.03, 0.65, 0.43, 0.39, 0.38], "lengths_angstrom": {"Ge3–H213": [1.54, 1.54, 1.55, 1.76, 1.99, 2.06, 2.06], "O110–H214": [0.98, 0.98, 0.99, 1.46, 2.12, 2.39, 2.71], "H213–H214": [1.66, 1.65, 1.53, 0.88, 0.77, 0.77, 0.77]}}, "r²SCAN": {"distance_along_it_angstrom": [0.0, 0.82, 1.7, 2.36, 2.92, 3.42, 4.07], "uncorrected_energy_eV": [0.0, 0.01, 0.02, 0.52, 0.36, 0.31, 0.3], "lengths_angstrom": {"Ge3–H213": [1.54, 1.54, 1.55, 1.76, 1.98, 2.06, 2.08], "O110–H214": [0.99, 0.99, 0.99, 1.47, 2.04, 2.37, 2.7], "H213–H214": [1.68, 1.66, 1.54, 0.88, 0.77, 0.77, 0.77]}}}, "hydrogen's_vibrations_in_r²SCAN": {"moving_atoms_with_all_others_held": ["H213", "H214"], "harmonic_modes_per_cm": {"start": [447, 589, 611, 1155, 2023, 3265], "top": ["317i", 414, 890, 932, 1310, 2334], "end": [189, 270, 348, 582, 728, 3997]}, "zero_point_energy_to_add_eV": {"barrier": {"H": -0.137, "D": -0.097}, "reverse_barrier": {"H": -0.015, "D": -0.01}, "reaction_energy": {"H": -0.122, "D": -0.087}}}, "rates": {"about": "Estimates as (kT/h) exp(−barrier/kT), with any zero-point term above, and with no entropy or tunnelling. They are for atoms that already lie as at that end, so the supply of a reactant isn't in them. A barrier under 0.15 eV has none, nor has a path with no top between its ends, or an end that is held or that lies over a dip. The isotope ratio is from the harmonic partition functions of the modes above. An error of 0.1 eV is a factor of 18 at 125 °C, and of 6 at 400 °C.", "forward at 125 °C": {"log10_per_second": {"HSE06": 6.4, "HISS": 5.0, "r²SCAN": 8.1}, "spread_in_decades": 3.1, "rate_over_that_with_D_for_every_moving_H": 3.6}, "forward at 400 °C": {"log10_per_second": {"HSE06": 9.3, "HISS": 8.5, "r²SCAN": 10.3}, "spread_in_decades": 1.8, "rate_over_that_with_D_for_every_moving_H": 2.3}, "reverse at 125 °C": {"log10_per_second": {"HSE06": 9.6, "HISS": 8.6, "r²SCAN": 10.2}, "spread_in_decades": 1.6, "rate_over_that_with_D_for_every_moving_H": 2.0}, "reverse at 400 °C": {"log10_per_second": {"HSE06": 11.2, "HISS": 10.6, "r²SCAN": 11.5}, "spread_in_decades": 0.9, "rate_over_that_with_D_for_every_moving_H": 1.9}}, "electrons_in_HSE06": {"gap of Si₀.₇₅Ge₀.₂₅, eV": 1.01, "start": {"iao_charges": {"H213": -0.1, "H214": 0.4, "Ge3": -0.03, "O110": -0.72}}, "top": {"iao_charges": {"H213": -0.09, "H214": 0.23, "Ge3": 0.12, "O110": -0.82}, "localised orbitals over the valence edge of Si₀.₇₅Ge₀.₂₅": [{"eV": 1.23, "spin": "both", "filling": 0.0, "largest_shares": {"Ge3": 0.13, "H214": 0.06, "H213": 0.06, "Si10": 0.04}}]}, "end": {"iao_charges": {"H213": 0.09, "H214": 0.07, "Ge3": 0.16, "O110": -0.9}}}, "ends_in_HSE06": {"start": [{"atom": "H213", "bonds_angstrom": {"Ge3": 1.544}}, {"atom": "H214", "bonds_angstrom": {"O110": 0.982}}, {"atom": "Ge3", "bonds_angstrom": {"H213": 1.544, "Si108": 2.326, "Si12": 2.397, "Si11": 2.426}, "bond_angles_degrees": [98.9, 107.7, 108.3, 109.8, 113.9, 117.8]}, {"atom": "O110", "bonds_angstrom": {"H214": 0.982, "Si4": 1.79, "Si10": 1.874}, "bond_angles_degrees": [106.6, 106.9, 136.2]}], "end": [{"atom": "H213", "bonds_angstrom": {"H214": 0.772}}, {"atom": "H214", "bonds_angstrom": {"H213": 0.772}}, {"atom": "Ge3", "bonds_angstrom": {"Si108": 2.332, "Si12": 2.409, "Si11": 2.416}, "bond_angles_degrees": [106.5, 114.7, 125.1]}, {"atom": "O110", "bonds_angstrom": {"Si4": 1.637, "Si10": 1.67}, "bond_angles_degrees": [142.5]}]}, "near_atoms_in_HSE06_angstrom": {"start": {"H214": [0.09, 0.73, -0.12], "H213": [-0.14, -0.92, -0.24], "O110": [0.59, 1.53, 0.13], "Ge3": [-1.17, -1.93, 0.31], "Si4": [2.25, 1.32, -0.51], "O111": [2.47, -0.11, 0.19], "Si10": [-0.18, 2.19, 1.7], "O200": [-2.3, 0.14, -2.02], "O191": [2.15, 1.2, -2.12], "O177": [0.0, 0.38, -3.22], "Si19": [-1.35, 0.57, 3.05], "Si11": [-2.76, -0.73, 1.7], "Si15": [2.95, -1.01, 1.5], "O144": [-2.88, 2.1, 0.08], "Si122": [-1.49, 0.97, -3.16], "Si1": [-1.89, 3.31, 0.57], "Si12": [0.03, -3.52, 1.65], "Si108": [-2.65, -2.9, -1.19], "O208": [-1.33, 4.08, -0.74], "O172": [-3.84, -1.88, -1.62], "Si18": [1.34, 3.38, 3.04], "Ge5": [3.76, 3.02, 0.32], "O163": [-3.24, -3.94, -0.11], "O211": [-2.27, -3.75, -2.51]}, "top, those over 0.1 Å from the start": {"H214": [0.0, 0.0, 0.0], "H213": [-0.21, -0.82, -0.26], "O110": [0.58, 1.32, 0.23], "Ge3": [-1.34, -2.0, 0.38], "Si4": [2.13, 1.26, -0.46], "O111": [2.58, -0.18, 0.12], "Si10": [-0.15, 2.07, 1.61], "O177": [-0.01, 0.29, -3.28], "Si11": [-2.83, -0.71, 1.77], "Si108": [-2.74, -2.86, -1.31], "O208": [-1.29, 3.99, -0.78], "O172": [-3.86, -1.84, -1.86], "O163": [-3.33, -3.78, -0.12]}, "end, those over 0.1 Å from the start": {"H214": [0.12, -0.93, -0.18], "H213": [-0.45, -0.75, -0.68], "O110": [0.65, 1.7, 0.15], "Ge3": [-1.43, -2.18, 0.43], "Si4": [2.12, 1.33, -0.47], "Si10": [-0.11, 2.16, 1.56], "Si108": [-2.77, -2.9, -1.33], "O172": [-3.87, -1.86, -1.89], "O163": [-3.35, -3.78, -0.1], "O211": [-2.33, -3.85, -2.54]}}, "other_routes_in_r²SCAN": ["Its top lies 0.02 eV over the given one's.", "Its top lies 0.16 eV over the given one's."], "run_times": ["r²SCAN relaxation in our DFT code (212 atoms): 55 s on 16 vCPUs (AMD EPYC).", "r²SCAN single point with a search for lower states in our DFT code, 5 runs (211 to 213 atoms): 92 to 284 s each on 16 vCPUs (AMD EPYC, Intel Xeon).", "sketches of the reaction's routes from a model of springs, 2 runs: 4 s each on 2 vCPUs (Intel Xeon).", "searches for saddles and their ends with a learned potential, and not DFT, 2 runs (213 atoms): 19 to 23 s each on one shared H100.", "r²SCAN single point in our DFT code, 11 runs (213 atoms): 30 to 101 s each on 16 vCPUs (AMD EPYC, Intel Xeon).", "r²SCAN relaxation of a reaction's end in our DFT code, 23 runs (211 to 213 atoms): 59 to 820 s each on 16 vCPUs (AMD EPYC, AMD EPYC 9755, Intel Xeon).", "r²SCAN elastic band in our DFT code, 7 runs (213 atoms): 565 to 1,792 s each on 16 vCPUs (AMD EPYC, Intel Xeon).", "HSE06 relaxation in our DFT code (212 atoms): 258 s on 16 vCPUs (AMD EPYC).", "HSE06 single point with a search for lower states in our DFT code (212 atoms): 30 s on one H200.", "HSE06 relaxation of a reaction's end in our DFT code, 2 runs (213 atoms): 337 to 368 s each on 16 vCPUs (AMD EPYC, Intel Xeon 6975P-C).", "HSE06 elastic band in our DFT code (213 atoms): 1,432 s on 32 vCPUs (AMD EPYC).", "HSE06 single point with a search for lower states in our DFT code, 4 runs (211 to 213 atoms): 504 to 1,503 s each on 32 vCPUs (AMD EPYC, AMD EPYC 9755).", "HSE06 relaxation of a reaction's end in our DFT code (211 atoms): 19 s on one H100.", "HISS single point with a search for lower states in our DFT code, 4 runs (211 to 213 atoms): 425 to 912 s each on 32 vCPUs (AMD EPYC, Intel Xeon).", "HISS single point with a search for lower states in our DFT code (212 atoms): 56 s on one H200.", "r²SCAN displacements of hydrogen in our DFT code, 3 runs (213 atoms): 245 to 373 s each on 16 vCPUs (AMD EPYC, Intel Xeon).", "search of the reaction's routes with the learned potential PET-MAD (213 atoms): 680 s on 16 vCPUs (Intel Xeon)."]}